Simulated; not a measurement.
{"formula": "Mg2(BO3)F", "space_group": "Pnma", "property": "point defect", "of": {"defect": "Si on B's site"}, "method": {"name": "HSE06 supercell at one k-point, with the atoms held where r²SCAN left them after a search in PBEsol, and corrected for its size", "program": "VASP 6.6.1, with our DFT code for the band gap and the permittivities, and pydefect 0.10.1 for the correction"}, "notes": ["Charges from +1 to −1 were calculated, in a supercell of 112 atoms whose images lie 11.2 Å apart. There, at one mean-value k-point, away from Γ, VASP relaxed nine defect structures with PBEsol, and then, with r²SCAN, the best at each charge that the defect held. A relaxation stops, often at its first step in the second functional, once it is predicted to gain under 4 meV more in the first or 8 meV in the second, and that gain is counted. One that runs out of steps may have up to 50 meV left. The size correction (after Kumagai and Oba) uses a static permittivity of 5.9 to 9.1 by axis.", "Only the nearest neighbours are listed, so longer bonds may be left out.", "The remaining notes are on the crystal's structure and ground state.", "The gap in r²SCAN is typically 20 to 30% too narrow, by our tests."], "caution": "Some of these results are doubtful; see the notes after them.", "values": {"host_band_gap_eV": 6.54, "stable_charges": [1, 0, -1], "transition_levels": [{"charges": "+1/0", "above_valence_band_eV": 3.55, "below_conduction_band_eV": 2.99}, {"charges": "0/-1", "above_valence_band_eV": 3.93, "below_conduction_band_eV": 2.61}]}, "structure": {"cell": {"a": 9.328, "b": 3.091, "c": 9.41}, "sites": [["Mg", "4c", 0.1017, 0.25, 0.1813], ["Mg", "4c", 0.1345, 0.25, 0.57], ["B", "4c", 0.173, 0.25, 0.87], ["O", "4c", 0.0285, 0.25, 0.8571], ["O", "4c", 0.2387, 0.25, 0.0025], ["O", "4c", 0.2569, 0.25, 0.7483], ["F", "4c", 0.0081, 0.25, 0.39]], "relaxed_in": "r²SCAN", "starting_structure": "a measured one from the Crystallography Open Database"}, "ground_state": {"method": "r²SCAN", "program": "our DFT code", "energy_above_hull_meV_per_atom": 4, "magnetic_order": "none"}, "notes_on_the_results": {"notes": ["VASP then ran HSE06 on three of the defect's structures and on the perfect cell, with the atoms held. Those are the states that were stable in r²SCAN or might become so, and the hybrid hasn't tested any other charge. The valence-band top is the perfect cell's highest level, moved by r²SCAN's step from its k-point to the true top, and the gap of 6.5 eV is HSE06's by our DFT code.", "As the Fermi level rises through the gap, the defect's charge goes from +1 to 0, then −1. (+1/0) lies 3.55 eV above the valence-band top and 2.99 eV below the conduction-band bottom. (0/−1) lies 3.93 eV above the valence-band top and 2.61 eV below the conduction-band bottom.", "Counting from the valence-band top, the study from r²SCAN's energies, in the same gap, has (+1/0) at 3.53 eV; (0/−1) at 4.04 eV.", "At a charge of +1, it has 3 O at 1.53 to 1.56 Å, where B had 3 O at 1.35 to 1.39 Å. At a charge of 0, with one unpaired electron and 35% of the atoms' spin on one Si, it has 3 O at 1.58 to 1.62 Å, where B had 3 O at 1.35 to 1.39 Å, and lies 0.4 Å off the site. At a charge of −1, it has 3 O at 1.61 to 1.65 Å, where B had 3 O at 1.35 to 1.39 Å, and lies 0.5 Å off the site.", "HSE06 often makes so wide a gap too narrow, by a few tenths of an eV or, in the widest, by over 2 eV, so levels may lie further from one edge or both than is given, and one just inside the true gap may be missed."], "on_the_method": {"known_error": "Twenty donors' levels were 0.13 eV from measured ones on average, but the eight deeper than 0.1 eV were 0.3 off and the worst 1.2."}}, "run_times": {"this_property": ["Our DFT code, r²SCAN single point (28 atoms, 32 k-points): 9 s on 4 vCPUs (AMD EPYC).", "Our DFT code, HSE06 single point with band energies (28 atoms, 24 k-points, bands at 2 k-points): 66 s on 16 vCPUs (AMD EPYC).", "Our DFT code, r²SCAN single point with band energies (28 atoms, 108 k-points, bands at 4 k-points): 21 s on 4 vCPUs (AMD EPYC).", "Our DFT code, r²SCAN DFPT Γ-point phonons, permittivity and Born charges with their ground state (28 atoms, 32 k-points, further k-points of its own for the field's response): 67 s on 16 vCPUs (AMD EPYC).", "pydefect, finite-size charge corrections, 10 runs: 2 to 4 s each on 4 vCPUs (AMD EPYC), summing to 26 s.", "Its runs, timed or not, include those on the perfect crystal, and the semilocal search for the defect's structures."]}}